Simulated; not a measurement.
{"formula": "Ba3Fe3NbSi2O14", "space_group": "P321", "property": "vacancy", "of": {"defect": "Si vacancy", "charge": 0}, "method": {"name": "r²SCAN+U (U = 2.5 eV on Fe) supercell, relaxed in a fixed cell", "program": "dft", "known_error": ""}, "notes": ["It is in a ferrimagnetic supercell of 69 atoms that repeats every 10.1 Å.", "In the compound the chemical potential of Si is at most its element's, and wherever it is lower, the vacancy costs less by as much.", "Only the neutral defect was calculated, though in a crystal with a gap a charged one may cost less.", "The remaining notes are on the crystal's structure and ground state.", "In our tests on oxides, the gap in r²SCAN with a U missed measured ones by 0.5 eV on average, and was about as often too wide as too narrow.", "r²SCAN+U can choose the wrong magnetic order, or give one to a crystal that really has none."], "caution": "The crystal's structure or ground state is in some doubt; see the notes after the results.", "values": {"formation_energy_with_its_atom_put_in_its_element_eV": 12.18, "element_as": "Si (space group Fd-3m)", "change_of_net_moment_muB": 2.0}, "structure": {"cell": {"a": 8.577, "c": 5.249}, "sites": [["Ba", "3e", 0.4317, 0, 0], ["Fe", "3f", 0.7478, 0, 0.5], ["Nb", "1a", 0, 0, 0], ["Si", "2d", "1/3", "2/3", 0.5234], ["O", "2d", "1/3", "2/3", 0.2191], ["O", "6g", 0.1006, 0.2158, 0.224], ["O", "6g", 0.1769, 0.7016, 0.6476]], "relaxed_in": "r²SCAN+U (U = 2.5 eV on Fe)", "starting_structure": "a calculated one from the Materials Project"}, "ground_state": {"method": "r²SCAN+U", "program": "dft", "energy_above_hull_meV_per_atom": 3, "magnetic_order": "ferrimagnetic", "kind_of_order_is_decided_in_this_method": false}, "notes_on_the_results": {"notes": ["Relaxing moves the nearest atoms: 4 O by between 0.88 Å inwards and 0.40 Å outwards. That counts only the distance from the site, and the whole move is up to 1.34 Å. The distances that shorten by 0.4 Å or more, to under 3.6 Å, are 1 O–O from 2.71 to 1.24 Å, 1 Fe–O from 3.01 to 1.96 Å, 1 Fe–O from 3.01 to 2.21 Å, 1 Ba–O from 3.96 to 3.31 Å, 1 Fe–Fe from 3.75 to 3.13 Å, 2 Fe–O from 3.96 to 3.49 Å and 3 more, which may include new bonds. One further Fe atom moves by 0.8 Å.", "The crystal's gap in r²SCAN+U is 2.92 eV, and the vacancy leaves 4.0 electrons in it, about 0.4 eV above the valence band, and 2.0 empty states in it, about 1.8 eV above the valence band. Further filled levels lie up to about 0.2 eV above the valence band.", "If Si's charge in the crystal is +4, as was assumed, its vacancy leaves four holes. A U can hold them on single atoms, so relaxations were started with them on chosen atoms, and with none chosen. In the lowest, no single atom with a U takes up much of them. Every start ended in that state. No start put a lone hole on a single anion. Other placements may be lower.", "One Ba lies 6.7 Å away, about as far as the supercell reaches, yet its bond to one O, which is 6.1 Å from the defect, goes from 3.03 to 2.90 Å. So the distortion may be that of the defect and its copies together, and a lone one's may differ. A learned potential (PET-OMat) gave DFT its first guess. It also pushed the atoms around this vacancy to look for other minima, and the lowest that it reached in that way led DFT to the form that counts. Such a search can miss a still lower one. Five further starting structures for DFT had a new bond or two between the vacancy's anions, or one anion moved into the empty site. Those gave no clearly lower form. Also relaxed: the same site from a starting structure with bonded anions, 0.13 eV higher (its largest move is O's 1.51 Å, its shortest new contact is O–O at 1.24 Å and its highest filled level lies about 0.6 eV above the valence band); the same site from a starting structure with an anion in the empty site, 0.26 eV higher (its largest move is O's 1.73 Å, its shortest new contact is O–O at 1.41 Å and its highest filled level lies about 1.3 eV above the valence band); the same site from a starting structure with an anion in the empty site, 0.28 eV higher (its largest move is O's 1.52 Å, its shortest new contact is O–O at 1.28 Å and its highest filled level lies about 0.5 eV above the valence band); the same site from a starting structure with bonded anions, 1.02 eV higher; the same site from a starting structure with bonded anions, 1.17 eV higher.", "The remaining notes are on the crystal's structure and ground state.", "The magnetic order is undecided, since most of the net moment is that of Fe spins, alone or in chains or layers, on which the other spins' couplings largely cancel, and no order was obtained that differs only in that these alternate.", "A non-collinear magnetic order, of which none was calculated, is likely to be lower."]}, "run_times": {"this_property": ["The learned potential PET-OMat, relaxations of a supercell with a vacancy (68 atoms, 1 defect position): 1.8 min on 16 vCPUs (AMD EPYC).", "r²SCAN+U relaxation in a fixed cell, 21 runs (2×2×2 k-mesh, spin-polarised): from 38 s (68 atoms, 7 steps) to 7.2 min (68 atoms, 14 steps) on 16 vCPUs, summing to 80 min.", "r²SCAN+U single point, 2 runs (23 atoms, spin-polarised): 43 s (24 k-points) and 4.0 min (81 k-points) on 4 vCPUs (Intel Xeon).", "r²SCAN+U single point, 2 runs (68 atoms, 3×3×3 k-mesh, spin-polarised): 62 s to 2.6 min each on 16 vCPUs.", "Together these used 23 vCPU-hours.", "Its runs, timed or not, include those on the perfect crystal, but not any shared ones behind its element's energy."]}}